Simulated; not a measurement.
{"step": "RhCp(CO)2* → Rh(CO)2* + (Cp)*", "covered_by": "O*, 16 in the cell, or 10.2 a nm²", "abbreviations": {"Cp": "cyclopentadienyl, C5H5"}, "face": "Rh(111)", "about": "Part of a network of reactions for the thermal atomic layer deposition of Rh on itself. The slab was cut from the crystal at rev-vdW-DF2's lattice (a = 3.811 Å), and is 6.6 Å thick, with its lowest 50% of atoms held. In rev-vdW-DF2's tests of this slab with Cl, CO and an adatom, a finer k-mesh than the energies' moved an energy of adsorption by up to 0.01 eV (0.6%), a wider cell (where the site was the same) by 0.04 eV (2.1%), and more held layers by 0.06 eV (3.0%), where the percentages are of those energies' mean size. The clean slab has no moment in rev-vdW-DF2, but r²SCAN+rVV10 has a magnetic state that is 3 meV an atom lower, which isn't used.", "method": "Plane-wave PAW DFT in our DFT code. rev-vdW-DF2 made the structures and vibrations, from starts that learned potentials proposed, and r²SCAN+rVV10, optB88-vdW and RPBE are single points on those structures. optB88-vdW is close kin to rev-vdW-DF2, so their agreement shows little. RPBE has no dispersion, so it binds large fragments too weakly, to the slab and to each other. A star marks what is adsorbed. Energies are electronic, with no zero-point energy unless they say so. PET-MAD ran with D3 dispersion. The slab is Rh100, with its lowest 50 atoms held, in a cell of 1.57 nm² by 25 Å, with a dipole correction. Its k-mesh is 2×2 shifted for structures and 3×3 for energies, which are extrapolated from a Gaussian smearing of 0.2 eV. Each energy had a search for lower electronic states. rev-vdW-DF2's also tested for a magnet, and the other methods have spin only where it found one. In a bond or a structure the slab's atoms are marked (s) and the layer's (l), and z is from the slab's highest atom under the layer alone. Atoms count as bonded within 1.22 times the sum of their covalent radii plus 0.1 Å, and hollows of different stacking aren't told apart. Wavenumbers are with the slab held still, so by the reduced mass the stretch of a bond to one of its atoms is too low, by up to about half where that atom is much the lighter. The layer is held still too, so the stretch of a heavy atom's bond to one of its light atoms can be several times too low. The layer's copies are spectators, and whatever the equation names is added to them. Every structure has that same count, which stay whole on the slab but are arranged anew, and its energy is taken against the layer alone, as its own search arranged it, which needn't be the lowest way. What is added can squeeze the spectators into the rest of a small cell, which can cost more than on a wide face at this coverage. Only a metal atom that is added, bare or in a complex, may bond to spectators, and not if one of its ligands is their like. Any other bond to one counts as another species, and so as another step. Whether such a layer would form, or last at a process's temperature, isn't tested here. Each reactant and product is at its lowest found, in a cell of its own with the whole layer. But RhCp(CO)2* was sought by landing the free molecule, so a lower form may lie behind a barrier. A path may pass through such a form, and the values still count from the given one.", "the_layer_alone_in_rev-vdW-DF2": {"copies_by_their_bonds": {"O to 3 Rh": 16}}, "search": "The learned potential PET-MAD began 32 scans, tried tops in 128 further arrangements of the spectators, and refined the lowest. Another search began from a low pose of RhCp(CO)2* that DFT had relaxed. DFT tried only the lowest few paths, and a lower one may exist. Moves between sites, of the spectators too, are taken to be faster than the step.", "known_errors": ["Against 15 barriers of small molecules on Ru, Rh, Ir and NiAl, derived from measurements (three are those of functionals that match molecular beams, one of them RPBE), the mean absolute error was 0.41 eV (46% of the mean size) in rev-vdW-DF2, 0.50 (55%) in r²SCAN+rVV10, 0.35 (39%) in optB88-vdW and 0.16 (18%) in RPBE. On average rev-vdW-DF2 put the 7 from the gas 0.56 eV (77%) too low, the 5 splittings on the surface 0.29 eV (31%) too low and the 3 recombinations 0.28 eV (22%) too high. In rev-vdW-DF2, 29 differences between them of over 0.2 eV (0.87 on average) were 58% off, and 86% had the right sign. So rev-vdW-DF2 missed our pass mark (0.2 eV and 25%, with differences under 50% off and 85% right in sign). RPBE met it. Trends between faces are barely tested. No measured case had a halogen, a precursor or a large ligand, or was on Mo or a silicide.", "In all 26 whole reactions that were checked against tabulated enthalpies (of metal halides, carbonyls and RuO₄), all four methods put the way from the gaseous precursor to the film too far uphill, by a mean 1.6 to 1.9 eV a molecule (47% to 57% of the mean size). Their spread doesn't show this error, and how it's shared among the steps is unknown.", "That check is of clean faces. Among spectators only two values were checked, water's binding among O on Ru and CO's barrier to burning among O on Rh (with 0.44 of a layer, against the measured 0.5), and the mean absolute error was 0.18 eV (20% of the mean size) in rev-vdW-DF2, 0.33 (37%) in r²SCAN+rVV10, 0.18 (21%) in optB88-vdW and 0.27 (30%) in RPBE. These are too few for a pass.", "A lower arrangement may exist. A fragment that is no step's reactant has seldom had such a start.", "Of 161 random states and tops on covered faces, a search twice as long from another seed found one lower by over 0.1 eV for 29 (18%), by 1.12 eV at most, and only a higher one for 25. It found one for 1 of the 2 that had none.", "In 14 random cases with no spin in the narrower cells, VASP's r²SCAN+rVV10 gave the saddles' heights over their two ends within 0.008 eV of this program's on average (1.0% of their mean size), and 0.04 eV at worst."], "outcome": "The top is a saddle that was converged on DFT's forces, with a negative curvature along its mode. DFT relaxations from its two sides gave the structures before and after it. Those could stop at 0.05 eV/Å, so either may be a shelf and no true minimum. It's the highest point of a path of several stages, not all of which DFT followed.", "top_above_the_reactants_eV": {"covered": {"rev-vdW-DF2": 2.61, "r²SCAN+rVV10": 2.44, "optB88-vdW": 2.72, "RPBE": 3.26, "range": "0.82 eV, 30% of their mean size (0.28 eV without RPBE)"}, "clean": {"rev-vdW-DF2": 0.44, "r²SCAN+rVV10": 0.42, "optB88-vdW": 0.44, "RPBE": 0.63}}, "top_above_the_free_molecule_eV": {"covered": {"rev-vdW-DF2": 0.33, "r²SCAN+rVV10": -0.55, "optB88-vdW": 0.4, "RPBE": 3.4, "range": "3.95 eV, 338% of their mean size (0.95 eV without RPBE)", "signs": "differ"}, "clean": {"rev-vdW-DF2": -2.74, "r²SCAN+rVV10": -3.22, "optB88-vdW": -2.74, "RPBE": -0.79}}, "rise_of_the_top_from_the_clean_face_eV": {"rev-vdW-DF2": 3.06, "r²SCAN+rVV10": 2.67, "optB88-vdW": 3.14, "RPBE": 4.18, "range": "1.51 eV, 46% of their mean size (0.47 eV without RPBE)", "signs": "agree"}, "entrance": "PET-MAD pressed the molecule through the layer onto the slab and lifted it off in several ways, and DFT relaxed only the highest point of the lowest one or two, with the height of its centre held and springs that keep its bonds from stretching far, which can raise it. A point whose layer then moved by over 0.8 Å is passed over, so the easiest way in may be lower. It lay 3.1 Å from the slab, and at -0.55 eV against the free molecule in rev-vdW-DF2. So no clear barrier over the gas was seen, but the potential may hide one further in.", "rates": {"about": "By transition-state theory, at kT/h over the highest in free energy of the top and the two sides, with no tunnelling, diffusion or count of equivalent paths. Where two fragments meet, a constant is per site, and is to be multiplied by both coverages. The adsorbate's atoms vibrate harmonically on a rigid slab, with imaginary modes and those under 50 cm⁻¹ raised to that, which understates the entropy of what is loosely bound. They leave out the layer's own vibrations and the entropy of its arrangements. The products apart have no energy here, so no rise to them is counted.", "°C": [200, 300, 400], "forward": {"rev-vdW-DF2_zero_point_change_to_the_top_eV": -0.09, "rev-vdW-DF2_prefactor_over_the_top_at_300_°C_per_s": "1.9e+12", "log10_rate_constant_per_s": {"rev-vdW-DF2": [-14.6, -9.9, -6.6], "r²SCAN+rVV10": [-12.8, -8.4, -5.3], "optB88-vdW": [-15.8, -10.8, -7.4], "RPBE": [-21.5, -15.6, -11.4], "range": [8.7, 7.2, 6.1], "range_without_RPBE": [3.0, 2.4, 2.1]}}, "from_the_gas": {"about": "Of an ideal gas that is trapped at every collision, and then either leaves or takes this step, on 15 sites a nm². It assumes a free way to where the path begins, which may be a ready hole in the layer, so the real chance may be orders of magnitude lower.", "collisions_per_site_and_s_at_10_Pa": [5400.0, 4900.0, 4500.0], "log10_chance_per_collision_if_the_way_in_is_free": {"rev-vdW-DF2": [-10.1, -9.4, -9.0], "r²SCAN+rVV10": [-0.8, -1.7, -2.4], "optB88-vdW": [-10.8, -10.1, -9.5], "RPBE": [-42.8, -36.4, -31.9], "range": [42.0, 34.7, 29.5], "range_without_RPBE": [10.0, 8.4, 7.1]}}}, "in_rev-vdW-DF2": {"apart": {"RhCp(CO)2*": "Rh to 3 Rh; C to 1 Rh (×2)"}, "along_the_path": {"before": {"eV_against_the_top_on_the_structures_mesh": -0.06, "parting_Rh1–C8_Å": 2.07, "bonded": "Rh to 3 Rh; C to 1 Rh (×5)"}, "top": {"eV_against_the_top_on_the_structures_mesh": 0.0, "parting_Rh1–C8_Å": 2.17, "bonded": "Rh to 4 Rh; C to 1 Rh (×6)"}, "after": {"eV_against_the_top_on_the_structures_mesh": -0.22, "parting_Rh1–C8_Å": 3.09, "bonded": "Rh to 3 Rh; C to 1 Rh (×6)"}}, "at_the_top": {"bonds_to_the_slab_Å": {"Rh1–Rh(s)": [2.47, 2.63, 3.01, 3.06], "C2–Rh(s)": [2.18], "C4–Rh(s)": [2.17], "C6–Rh(s)": [2.24], "C8–Rh(s)": [2.37], "C10–Rh(s)": [2.23], "C12–Rh(s)": [2.0]}, "own_bonds_Å": {"C2–C4": 1.43, "C4–C6": 1.47, "Rh1–C8": 2.17, "C6–C8": 1.49, "Rh1–H9": 1.99, "C8–H9": 1.14, "C2–C10": 1.46, "C8–C10": 1.45, "Rh1–C12": 2.01, "C12–O13": 1.17, "Rh1–C14": 1.92, "C14–O15": 1.15}, "bader_charge_e": 0.12, "bader_charges_e": {"Rh1": 0.33, "C2": -0.06, "C4": -0.06, "C6": -0.07, "C8": -0.15, "C10": -0.08, "C12": 0.84, "O13": -1.04, "C14": 0.98, "O15": -1.06}, "work_function_eV": {"the_layer_alone": 6.56, "with_it": 5.63}, "wavenumbers_cm-1": "37i 49 70 83 112 146 171 172 242 251 263 290 320 327 356 370 385 409 468 491 574 750 763 818 848 869 900 924 938 989 993 1006 1053 1186 1247 1306 1311 1364 1838 2024 2532 3079 3095 3105 3117", "to_the_nearest_spectators_Å": ["C6–O(l) 2.56", "H11–O(l) 2.57", "C2–O(l) 2.63"], "structure_Å": "Rh1 0.00 0.00 1.86; C2 0.66 -4.34 2.10; H3 0.25 -5.29 2.44; C4 2.04 -3.96 2.19; H5 2.84 -4.58 2.58; C6 2.14 -2.49 2.10; H7 2.96 -1.97 2.62; C8 0.74 -2.00 2.26; H9 0.55 -1.37 3.19; C10 -0.14 -3.12 2.02; H11 -1.20 -3.11 2.30; C12 1.94 0.53 1.79; O13 2.58 0.78 2.73; C14 -1.54 0.35 2.96; O15 -2.39 0.58 3.70; Rh(s) -0.99 -0.07 -0.40; Rh(s) 0.27 -2.38 -0.04; Rh(s) 1.73 -0.04 -0.12; Rh(s) 0.37 2.16 -0.21; Rh(s) 1.64 -4.71 0.19; Rh(s) 2.89 -2.37 -0.01; O(l) 4.35 -3.20 1.01; O(l) -3.44 -3.06 1.05; O(l) 1.81 -6.49 1.12"}}, "notes": ["On the clean face, the reactants are still whole on both sides of the saddle, so it only changes how they're bound. ", "The two faces' tops are bound in unlike ways, so their difference includes a change of path.", "In RPBE the reactant lies above the free molecule at this structure, so barriers and rates from that state mean little there."], "doubts": ["Some of these results are doubtful; see the notes after them."], "notes_on_the_results": {"doubts": ["On PET-MAD 7 of 64 starts of RhCp(CO)2* on the clean face broke up, so it may split as it lands. Its state is only the lowest that stayed whole."]}, "run_times": ["a search for a fragment's layers with the learned potential PET-MAD (133 atoms): 1,316 s on 16 vCPUs (AMD EPYC).", "anneals by molecular dynamics, and relaxations with a learned potential, and not DFT (116 atoms): 147 s on one shared H100.", "relaxations with a learned potential, and not DFT (116 atoms): 1 s on one shared H100.", "rev-vdW-DF2 relaxation of a slab in our DFT code, 4 runs (116 atoms): 80 to 96 s each on 16 vCPUs (AMD EPYC).", "rev-vdW-DF2 single point on a slab in our DFT code, with a search for lower electronic states, 4 runs (116 to 131 atoms): 46 to 1,307 s each on 16 vCPUs (AMD EPYC, Intel Xeon).", "a search for a fragment's poses with the learned potential PET-MAD (115 atoms): 945 s on 16 vCPUs (AMD EPYC).", "a search for a step's saddles with the learned potential PET-MAD, 3 runs (115 to 131 atoms): 4,334 to 6,374 s each on 16 vCPUs (AMD EPYC, Intel Xeon).", "a search for a fragment's poses among spectators with the learned potential PET-MAD (131 atoms): 1,584 s on 16 vCPUs (AMD EPYC).", "rev-vdW-DF2 search for a saddle and its ends in our DFT code, with the learned potential PET-MAD choosing the steps, 2 runs (131 atoms): 1,809 to 1,898 s each on 16 vCPUs (AMD EPYC).", "r²SCAN+rVV10 single point on a slab in our DFT code, with a search for lower electronic states, 2 runs (116 to 131 atoms): 272 to 602 s each on 16 vCPUs (AMD EPYC).", "optB88-vdW single point on a slab in our DFT code, with a search for lower electronic states, 2 runs (116 to 131 atoms): 91 to 125 s each on 16 vCPUs (AMD EPYC).", "RPBE single point on a slab in our DFT code, with a search for lower electronic states, 2 runs (116 to 131 atoms): 90 to 152 s each on 16 vCPUs (Intel Xeon).", "rev-vdW-DF2 force constants of an adsorbate by finite differences in our DFT code, 3 runs (131 atoms): 1,438 to 1,868 s each on 16 vCPUs (AMD EPYC)."]}